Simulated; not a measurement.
{"formula": "La2Pt4SbAs3", "space_group": "P-4m2", "property": "relaxed structure and formation energy", "method": {"name": "r²SCAN", "program": "our DFT code", "known_error": "On compounds other than oxides and halides in our tests, it missed measured formation enthalpies by 0.06 eV per atom and volumes by 1.6% on average. Its competing phases and elements may have used any of our builds. Put on one zero, their energies agreed within 0.13 meV per atom in nine of ten, but about one magnetic run in fifty ended in another state."}, "notes": ["A learned potential took the relaxation's first steps, and DFT finished it. No distortion of lower symmetry was looked for, except any that an order of spins or orbitals brings, so the crystal may be unstable against one.", "The values with spin–orbit coupling rest on a further run, with no atom moved. All the others leave it out. In our tests on six compounds, our DFT code and VASP differed by 0.01 eV per atom on average in the coupling's effect on the formation energy.", "The hull is built from a list of measured and predicted phases of these elements, in the same method. Most of those were relaxed by a learned potential and then loosely by DFT, which in a few left the potential's cell as it was.", "In our tests the cohesive energies of 22 transition metals missed by 0.4 eV per atom on average, and a compound carries its elements' errors in proportion.", "The states at the Fermi level are averaged over about 0.1 eV.", "A label such as Pt1 counts that element's sites, in the structure's order.", "Our list of phases has no other structure of this formula, so none was compared."], "values": {"formation_energy_eV_per_atom": -0.974, "energy_above_hull_meV_per_atom": 116, "cohesive_energy_eV_per_atom": 5.15, "band_gap_eV": 0.0, "states_at_fermi_level_per_eV_per_atom": 0.29, "unenhanced_sommerfeld_coefficient_mJ_per_K2_per_mol_of_atoms": 0.67, "density_g_per_cm3": 11.28, "volume_Å3_per_atom": 20.68, "magnetic_order": "none", "formation_energy_with_spin_orbit_eV_per_atom": -0.95, "band_gap_with_spin_orbit_eV": 0.0, "states_at_fermi_level_with_spin_orbit_per_eV_per_atom": 0.3, "dimensions_of_bonding": 3, "is_polar": false, "nearest_neighbours_Å": {"Pt–As": 2.46, "Pt–Sb": 2.62, "La–Pt": 3.28}, "neighbours": {"La": "8 Pt (4 at 3.28 and 4 at 3.48 Å), 6 As (4 at 3.40 and 2 at 3.49 Å) and 2 Sb at 3.49 Å [1 more As at 3.63 Å]", "Pt1 and Pt2": "4 As at 2.59 Å, 4 Pt at 3.21 Å and 4 La at 3.28 Å [PtAs₄ tetrahedron, angles 104 to 122°]", "Pt3": "3 As (1 at 2.46 and 2 at 2.62 Å), 2 Sb at 2.62 Å and 4 La at 3.48 Å", "Sb": "4 Pt at 2.62 Å, 4 As at 3.21 Å and 4 La at 3.49 Å", "As1": "4 Pt at 2.62 Å, 4 Sb at 3.21 Å and 4 La at 3.49 Å", "As2": "5 Pt (1 at 2.46 and 4 at 2.59 Å) and 4 La at 3.40 Å"}, "lowest_mixture_of_other_formulas": [{"formula": "LaPtAs", "space_group": "P6_3/mmc", "share_of_atoms": 0.508, "formation_energy_eV_per_atom": -1.473, "structure_is_by_analogy": true}, {"formula": "PtAs2", "space_group": "Pa-3", "share_of_atoms": 0.173, "formation_energy_eV_per_atom": -0.592, "structure_is_from": "the Materials Project"}, {"formula": "La2Pt8As", "space_group": "Amm2", "share_of_atoms": 0.169, "formation_energy_eV_per_atom": -0.944, "structure_is_by_analogy": true}, {"formula": "PtSb2", "space_group": "Pa-3", "share_of_atoms": 0.15, "formation_energy_eV_per_atom": -0.53, "structure_is_from": "the Materials Project"}], "energy_above_that_mixture_meV_per_atom": 116}, "structure": {"cell": {"a": 4.539, "c": 10.037}, "sites": [["La", "2g", 0, 0.5, 0.2364], ["Pt", "1a", 0, 0, 0], ["Pt", "1b", 0.5, 0.5, 0], ["Pt", "2g", 0, 0.5, 0.6298], ["Sb", "1c", 0.5, 0.5, 0.5], ["As", "1d", 0, 0, 0.5], ["As", "2g", 0, 0.5, 0.875]], "relaxed_in": "r²SCAN", "before_relaxation": {"source": "a calculated one from the Alexandria database", "space_group": "P-4m2", "cell": {"a": 4.551, "c": 10.148}, "sites": [["La", "2g", 0, 0.5, 0.2375], ["Pt", "1a", 0, 0, 0], ["Pt", "1b", 0.5, 0.5, 0], ["Pt", "2g", 0, 0.5, 0.6315], ["Sb", "1c", 0.5, 0.5, 0.5], ["As", "1d", 0, 0, 0.5], ["As", "2g", 0, 0.5, 0.8751]]}}, "notes_on_the_results": {"notes": ["Through its 6 As, La shares faces with 2 La, edges with 2 La, 9 Pt and 2 Sb, and corners with 8 La (La–As–La 125 to 142°), 10 Pt and 4 Sb. Through their 4 As, Pt1 and Pt2 each share edges with 4 La and 4 Pt, and corners with 8 La and 8 Pt (Pt–As–Pt 119 to 122°). Through its 3 As, Pt3 shares edges with 5 La and 2 Sb, and corners with 2 La, 10 Pt (Pt–As–Pt 104 to 120°) and 4 Sb. Through its 4 As, Sb shares edges with 4 La, 4 Pt and 4 Sb, and corners with 8 La, 8 Pt and 4 Sb (Sb–As–Sb 180°).", "The formation energy is relative to double hcp La, fcc Pt, rhombohedral Sb and black As (not its usual form).", "No lower state came from starting with parallel spins.", "Its electrons could fill whole bands, but these overlap the next by at least 1.82 eV."]}, "run_times": {"relaxation_and_ground_state": ["The learned potential PET-MAD, first guess at the structure, which DFT may not use (10 atoms): 15 s on 4 vCPUs (AMD EPYC).", "Our DFT code, r²SCAN single point, 5 runs (10 atoms): from 22 s (192 k-points, light settings) to 48 s (432 k-points) on 4 vCPUs (Intel Xeon), summing to 2.9 min.", "Our DFT code, r²SCAN relaxation (10 atoms, 192 k-points, 4 steps): 15 s on 16 vCPUs (Intel Xeon).", "Our DFT code, r²SCAN single point with band energies (10 atoms, 216 k-points, bands at 121 k-points): 26 s on 16 vCPUs (AMD EPYC).", "Our DFT code, r²SCAN single point with density of states (10 atoms, 147 k-points, 1,176-point k-mesh for the density of states): 8 s on 16 vCPUs (AMD EPYC).", "Our DFT code, r²SCAN+SOC single point with density of states (10 atoms, 147 k-points, 1,176-point k-mesh for the density of states): 30 s on 16 vCPUs (AMD EPYC).", "Together these used 34 vCPU-minutes."]}}